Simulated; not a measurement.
{"property": "core-level binding energies and their shifts (XPS)", "surface": "hydroxylated monoclinic ZrO₂(-111), with 4.5 bridging OH per nm²", "species": "HF (hydrogen fluoride), adsorbed whole. Its F is bonded to 1 Zr of the surface. It donates 1 hydrogen bond.", "structure_from": "r²SCAN+rVV10 in our DFT code relaxed it, after a search with a learned potential. It's the lowest structure found in which the adsorbate stays whole, but the search also met a lower product of a reaction. In that functional it lies at -0.99 eV from the clean slab and the free adsorbate.", "series": ["Core levels after adsorption of the hydrides of C, N, O and F on hydroxylated monoclinic ZrO₂(-111), with 4.5 bridging OH per nm², changing the element", "Core levels after adsorption of the hydrogen halides on hydroxylated monoclinic ZrO₂(-111), with 4.5 bridging OH per nm², changing the halogen", "Core levels after adsorption of fluorinating gases on hydroxylated monoclinic ZrO₂(-111), with 4.5 bridging OH per nm², changing the gas", "Core levels after adsorption of HF on hydroxylated crystalline oxides, changing the oxide", "Core levels after adsorption of HF on monoclinic ZrO₂(-111), changing how the surface is ended"], "slab": "The slab was cut from the bulk crystal, with 3 trilayers, of which the lowest is held. Water was split on it, at places that were sought with the learned potential PET-MAD and ranked in r²SCAN+rVV10. Its back has the same ending, which is held too. Here its cell has 13 H, 78 O, 36 Zr and F in all, on 1.33 nm², which makes 0.75 of the added species per nm². Every OH bridges two Zr, whereas half of those on the like face of HfO₂ are terminal, so the two differ in their sites as well as their cation.", "definition": "A binding energy is the energy that takes one electron out of that atom's core shell, with the other electrons relaxed and the nuclei held, as in the main line of an X-ray photoelectron spectrum (XPS). It counts from the clean face's vacuum level, with the substrate's own lines held where they are on the clean face, as spectra are aligned in practice. A measured spectrum counts from the sample's Fermi level, and so lies several eV lower, so it's the distances between the lines here, the substrate's included, that compare with one. A shift is this line less the other, so that a positive one is a higher binding energy. Its initial-state part is the change in the depth of the shell's Kohn–Sham level without a hole, and its final-state part is the rest, which is negative where the hole is better screened. Satellites, multiplets and vibrations are left out.", "method": "Plane-wave PAW DFT in VASP 6.6.1, in r²SCAN, HSE06 and PBEsol, all on that one structure, with a cutoff of 450 eV, real-space projectors, Gaussian smearing of 0.05 eV, the Γ point, and the Coulomb kernel cut off across the vacuum. The PAW files are H, O, Zr_sv and F. Each energy is the difference of two self-consistent total energies, with and without the hole (ΔSCF). The hole is spherical and has no spin, and the rest of the core is frozen. The runs have no spin. The electron leaves the slab. Our own classical correction turns the thin slab, with a hole in every cell, into a thick solid with one hole. It treats the hole as a charge in a layered dielectric (after Komsa and Pasquarello, Phys. Rev. Lett. 110, 095505, 2013), whose permittivity is the slab's own answer to a field in r²SCAN. With a hole the bands' fillings are held, with few or no empty bands, so VASP's warnings of too few bands and of their order are expected. The energy is minimised until a step gains under 3 meV, or for at most 16 steps (twice, if those still gain over 30), in PBEsol from the ground state's orbitals, and then in each other functional from the last one's. That aims at the state which grows out of the ground state, though where the hole pulls an empty level down, electrons can drift into it. Charges are Bader's, from critic2, and count the hole's own. They're only a rough guide to a shift, since a hole makes its atom's basin swell, and the border between two atoms of one element moves easily. So a species' gain of Bader electrons overstates what the hole draws from the slab, most of all where its atom is bonded to the surface. A bond here is a distance within about 0.4 Å of the sum of two covalent radii.", "scale": "The calculation gives only differences, so each functional is made to match one measured line of each element, which no shift depends on: F 1s at 694.31 eV in HF gas (as given by Beach, 1985); Zr 3d5/2 at 178.8 eV from the Fermi level in zirconium (as given by the X-Ray Data Booklet), with HSE06 made to match r²SCAN on ZrCl4 gas instead; O 1s at 539.9 eV in H2O gas (as given by Ozaki et al., 2016). ", "known_errors": "Our lab check was on OH, water and small molecules on oxides, half of them on TiO₂. r²SCAN missed 14 measured shifts between two lines of one element in one sample by 0.30 eV on average, or 11% of their mean size (HSE06 by 0.31 eV and PBEsol by 0.29 eV), and by 1.1 at most, and had the right sign in 14 of the 14 of 0.2 eV or more. It missed 4 distances between lines of unlike elements by 0.34 eV on average, or 0.16% (HSE06 by 0.26 eV and PBEsol by 0.53 eV), and by 0.5 at most. That met our own marks. It had no case like this one, with such a species on this sort of substrate, so these values' errors may be larger. A transition metal's own line in a compound is less sure: r²SCAN missed 6 measured shifts of Ti, Cr, Fe and Co between gases by 0.45 eV on average, or 18% (HSE06 by 0.30 eV). The scale of Zr is set in a metallic crystal, and carries over to other materials less well. On such scales r²SCAN's binding energies of gases were off from measurements by -0.1 to +0.1 eV for Sn, -1.2 to -0.3 eV for Ti, -1.1 to -0.3 eV for Cr, +0.3 to +0.4 eV for Fe and +0.2 to +0.9 eV for Co (at most 0.3%), and no other element was tested. A distance between such a line and another element's has that error too, and shifts between like compounds should be surer. On the molecules by which we chose the PAW files, r²SCAN's shifts differed on average from those of all-electron PySCF, whose whole core relaxes, by 0.03 eV for F (3%; 8 molecules; 0.01 eV in the final-state part alone), 0.05 eV for Zr (2%; 4 molecules; 0.05 eV in the final-state part alone) and 0.03 eV for O (2%; 8 molecules; 0.05 eV in the final-state part alone). In tests on a few insulators and semiconductors, a line moved by 0.03 eV on average and 0.16 at most with the holes twice as far apart, at the same coverage (21 holes, in PBEsol); by 0.03 eV on average and 0.10 at most with a thicker slab (9 holes, in PBEsol); by 0.01 eV on average and 0.08 at most with a finer k-mesh (15 holes, in PBEsol); by 0.03 eV on average and 0.13 at most with a cutoff of 600 eV and exact projectors (9 holes, in r²SCAN). Between our thin slabs of one compound, the distance of the substrate's own lines from each other varies by up to about 0.4 eV (0.7 in SrTiO₃). No shift of a surface species from a free molecule was checked against measurements, and such a one also has the error of the face's vacuum level. The lines are for this coverage, and include the field of the species in the other cells. In three PBEsol tests outside metals, a quarter of the coverage moved a line by 0.14 to 0.37 eV, or 14 to 27% of the species' change to the vacuum level. A line also depends on its structure: bonds 0.02 Å shorter moved one molecule's Hf 4f by 0.22 eV.", "substrate": {"about": "Its own lines are of a hole on one atom near the clean slab's middle, which is only 5 Å under its outermost atoms, moved by their initial-state shifts to the mean of that element's atoms there.", "binding_energy_eV": {"Zr 3d5/2": {"r²SCAN": 186.1, "HSE06": 186.12, "PBEsol": 185.78}, "O 1s": {"r²SCAN": 534.66, "HSE06": 534.63, "PBEsol": 534.83}}, "standard_deviation_of_those_atoms'_levels_in_r²SCAN_eV": {"Zr": 0.05, "O": 0.22}, "electronic_permittivity_in_the_slab's_middle_in_r²SCAN": 4.9, "change_of_the_vacuum_level_from_the_clean_face's_in_r²SCAN_eV": -0.04}, "lines": [{"line": "F 1s", "atom": "F1", "which_is": "F in HF, bonded to H, and to Zr of the surface", "atoms_like_it_with_itself": 1, "bond_lengths_ang": {"H": [1.08], "surface Zr": [2.26]}, "hydrogen_bonds": ["donated to O, 1.28 Å from the H"], "height_over_the_clean_face's_outermost_heavy_atom_ang": 0.3, "binding_energy_eV": {"r²SCAN": 690.26, "HSE06": 690.19, "PBEsol": 690.21}, "shifts": [{"from": "free HF's F bonded to H", "eV": {"r²SCAN": -4.05, "HSE06": -4.12, "PBEsol": -4.1}, "initial-state_part_in_r²SCAN_eV": -0.78, "final-state_part_in_r²SCAN_eV": -3.27}], "in_r²SCAN": {"bader_charge_without_and_with_the_hole_e": [-0.79, -0.01], "species'_gain_of_bader_electrons_with_the_hole": 0.22, "correction_for_the_hole's_images_already_included_eV": 2.38}}, {"line": "Zr 3d5/2", "atom": "Zr2", "which_is": "surface Zr bonded to 7 O, and to F of the species", "atoms_like_it_with_itself": 1, "bond_lengths_ang": {"O": "2.13 to 2.42", "species F": [2.26]}, "height_over_the_clean_face's_outermost_heavy_atom_ang": -1.5, "binding_energy_eV": {"r²SCAN": 186.48, "HSE06": 186.52, "PBEsol": 186.15}, "shifts": [{"from": "the substrate's own line", "eV": {"r²SCAN": 0.38, "HSE06": 0.39, "PBEsol": 0.36}, "initial-state_part_in_r²SCAN_eV": 0.28, "final-state_part_in_r²SCAN_eV": 0.1}], "in_r²SCAN": {"bader_charge_without_and_with_the_hole_e": [2.69, 2.74], "correction_for_the_hole's_images_already_included_eV": 2.17}}], "agreement_of_the_functionals": {"shifts_whose_sign_they_agree_on": 2, "shifts_whose_sign_they_disagree_on": 0, "their_mean_span": "0.05 eV, or 2% of the shifts' mean size"}, "clean_face's_top_atoms'_binding_energies_in_r²SCAN_eV": ["Zr bonded to 7 O, 1.2 Å deep: 186.55", "Zr bonded to 6 O, 1.7 Å deep: 185.88", "Zr bonded to 7 O, 2.0 Å deep: 186.24"], "structure": {"about": "In Å, with z along the outward normal. The atoms with lines are numbered, and the rest of the species and the slab's nearest atoms follow.", "cell_ang": [[11.97, 0.0, 0.0], [-4.981, 11.115, 0.0], [0.0, 0.0, 21.0]], "atoms": ["F1 0.00 0.00 0.00", "Zr2 0.12 1.31 -1.84", "H -0.73 -0.79 -0.14", "O -1.55 -1.71 -0.48", "H -1.71 -2.36 0.20", "O -1.92 0.71 -1.65", "O -1.04 3.11 -1.89", "O 0.44 -0.69 -2.64", "O 2.22 0.80 -1.58", "O 1.17 2.47 -0.25", "O 1.31 2.92 -2.90", "O -0.35 1.27 -4.21", "H 0.74 3.23 0.15", "Zr -0.44 -2.66 -2.36", "O 1.32 -2.69 -1.22", "Zr -3.40 -0.85 -1.59", "Zr 2.97 2.84 -1.54", "Zr -3.06 2.52 -1.96", "O -2.23 -1.68 -3.11", "Zr 2.59 -1.16 -1.93", "Zr 0.19 4.73 -2.28", "Zr 0.78 -0.54 -4.73", "H 0.02 -4.25 0.12"]}, "run_times": ["the ground state of a slab in VASP, in PBEsol and then r²SCAN and then HSE06, with its answer to a field (128 atoms): 2,225 s on 16 vCPUs (Intel Xeon).", "a core hole of a slab in VASP, in PBEsol and then r²SCAN and then HSE06, 2 runs (128 atoms): 1,818 to 2,122 s each on 16 vCPUs (AMD EPYC, Intel Xeon)."]}